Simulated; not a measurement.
{"material": "amorphous Sr₀.₈Nb₀.₂O₁.₃ on GaN", "family": "amorphous insulators on GaN and silicon carbide", "design": {"channel": "GaN", "host": "Sr", "guest": "Nb", "share": 0.2, "nitrogen": 0}, "what": "one periodic stack of amorphous Sr₀.₈Nb₀.₂O₁.₃ and GaN(0001), with two interfaces", "formula": "Ga120Nb10Sr40H18N120O74", "method": "Quenched from the melt with the learned potential PET-MAD, and partly relaxed in r²SCAN with the channel's inner planes held. The barriers use this stack's line-up, HSE06 edges for the channel, and dielectric-dependent PBE0 edges for the vibrating glass. The channel is two mirrored halves, whose backs are capped with hydrogen and face each other across a gap.", "check_against_measurements": {"summary": "Barriers for holes were compared with 18 photoemission values from three groups, mostly of simple oxides on GaN. A change of insulator within one group's values was 0.63 eV off, against 1.03 eV for predicting no change, but among the metal oxides alone it was hardly better than predicting no change. Barriers for electrons failed the same check (1.6 eV off, no better than no change), and oxynitrides, the interface's own dipole and the other properties are unchecked.", "properties": {"barrier for holes": {"bar": "missed, with an error in a change of 0.63 eV, where 0.5 was allowed and predicting no change gives 1.03", "least_change_taken_as_resolved": "0.65 eV"}}, "failed": {"barrier for electrons": "an error in a change of 1.63 eV, against a bar of 0.50 and 1.60 for predicting no change"}}, "known_limit": "Against 12 measured cases on GaN and SiC, ten of this method's conduction edges were within about 0.8 eV, as often high as low. MgO's was about 3 eV too low, and that of an oxide of Al and Ti 1.5 eV too high. So a change in the barrier for electrons between insulators was no better than predicting none.", "caveats": ["By our own rule, a cell is partly crystallised if its cations' strongest Bragg peak is over half a perfect crystal's. Glassy ones have 0.15 to 0.4 of it, and some lie between.", "The hybrid's gaps of these glasses can miss those of real films by about 2 eV either way. Silica's is 9.9 eV against a measured 8.9 (Afanas'ev and Stesmans, 2000), and MgO's barriers on GaN are 2.3 eV for holes and 0.1 for electrons, against a measured 1.2 and 2.8 (Supardan and colleagues, 2019)."], "quench_ps": 13.8, "partly_crystallised": false, "strongest_bragg_peak_of_the_cations": 0.297, "barriers_ev": {"electrons": 2.018, "holes": -0.143}, "r2scan_gap_at_one_k_point_ev": 0.877, "largest_force_left_ev_angstrom": 0.544, "structure_from_learned_potential": {"lattice_angstrom": [[9.567, 5.524, 0.0], [-9.567, 5.524, 0.0], [0.0, 0.0, 52.341]], "sites_fractional": [["Ga", 0.9995, 0.5017, 0.5391], ["Ga", 0.1659, 0.8327, 0.5372], ["Ga", 0.9998, 0.0011, 0.5295], ["Ga", 0.1643, 0.3324, 0.538], ["Ga", 0.3349, 0.6645, 0.5376], ["Ga", 0.3281, 0.1636, 0.5361], ["Ga", 0.5006, 0.4979, 0.5386], ["Ga", 0.6659, 0.8337, 0.5361], ["Ga", 0.4993, 0.0085, 0.5384], ["Ga", 0.6654, 0.3339, 0.5292], ["Ga", 0.8285, 0.6635, 0.5379], ["Ga", 0.8362, 0.1698, 0.5285], ["N", 0.1652, 0.6661, 0.5253], ["N", 0.3302, 0.9988, 0.5242], ["N", 0.1658, 0.1679, 0.5229], ["N", 0.3331, 0.4966, 0.5246], ["N", 0.4994, 0.839, 0.5249], ["N", 0.4955, 0.3275, 0.5235], ["N", 0.6657, 0.6656, 0.5243], ["N", 0.8341, 0.0023, 0.5222], ["N", 0.6678, 0.1675, 0.5227], ["N", 0.8338, 0.5007, 0.524], ["N", 0.9968, 0.8311, 0.5246], ["N", 0.0007, 0.3391, 0.5237], ["Ga", 0.1674, 0.6667, 0.4874], ["Ga", 0.3329, 0.9995, 0.4869], ["Ga", 0.1684, 0.169, 0.4856], ["Ga", 0.334, 0.5002, 0.4874], ["Ga", 0.499, 0.8336, 0.4874], ["Ga", 0.4973, 0.3333, 0.4858], ["Ga", 0.6661, 0.6656, 0.4871], ["Ga", 0.8319, 0.9982, 0.4845], ["Ga", 0.6645, 0.1648, 0.4847], ["Ga", 0.836, 0.5021, 0.4861], ["Ga", 0.9999, 0.831, 0.4862], ["Ga", 0.0032, 0.3371, 0.486], ["N", 0.0, 0.5, 0.4742], ["N", 0.1667, 0.8333, 0.4742], ["N", 0.0, 0.0, 0.4742], ["N", 0.1667, 0.3333, 0.4742], ["N", 0.3333, 0.6667, 0.4742], ["N", 0.3333, 0.1667, 0.4742], ["N", 0.5, 0.5, 0.4742], ["N", 0.6667, 0.8333, 0.4742], ["N", 0.5, 0.0, 0.4742], ["N", 0.6667, 0.3333, 0.4742], ["N", 0.8333, 0.6667, 0.4742], ["N", 0.8333, 0.1667, 0.4742], ["Ga", 0.0, 0.5, 0.4368], ["Ga", 0.1667, 0.8333, 0.4368], ["Ga", 0.0, 0.0, 0.4368], ["Ga", 0.1667, 0.3333, 0.4368], ["Ga", 0.3333, 0.6667, 0.4368], ["Ga", 0.3333, 0.1667, 0.4368], ["Ga", 0.5, 0.5, 0.4368], ["Ga", 0.6667, 0.8333, 0.4368], ["Ga", 0.5, 0.0, 0.4368], ["Ga", 0.6667, 0.3333, 0.4368], ["Ga", 0.8333, 0.6667, 0.4368], ["Ga", 0.8333, 0.1667, 0.4368], ["N", 0.1667, 0.6667, 0.4246], ["N", 0.3333, 1.0, 0.4246], ["N", 0.1667, 0.1667, 0.4246], ["N", 0.3333, 0.5, 0.4246], ["N", 0.5, 0.8333, 0.4246], ["N", 0.5, 0.3333, 0.4246], ["N", 0.6667, 0.6667, 0.4246], ["N", 0.8333, 1.0, 0.4246], ["N", 0.6667, 0.1667, 0.4246], ["N", 0.8333, 0.5, 0.4246], ["N", 0.0, 0.8333, 0.4246], ["N", 1.0, 0.3333, 0.4246], ["Ga", 0.1667, 0.6667, 0.3872], ["Ga", 0.3333, 1.0, 0.3872], ["Ga", 0.1667, 0.1667, 0.3872], ["Ga", 0.3333, 0.5, 0.3872], ["Ga", 0.5, 0.8333, 0.3872], ["Ga", 0.5, 0.3333, 0.3872], ["Ga", 0.6667, 0.6667, 0.3872], ["Ga", 0.8333, 1.0, 0.3872], ["Ga", 0.6667, 0.1667, 0.3872], ["Ga", 0.8333, 0.5, 0.3872], ["Ga", 0.0, 0.8333, 0.3872], ["Ga", 1.0, 0.3333, 0.3872], ["N", 0.0, 0.5, 0.375], ["N", 0.1667, 0.8333, 0.375], ["N", 0.0, 0.0, 0.375], ["N", 0.1667, 0.3333, 0.375], ["N", 0.3333, 0.6667, 0.375], ["N", 0.3333, 0.1667, 0.375], ["N", 0.5, 0.5, 0.375], ["N", 0.6667, 0.8333, 0.375], ["N", 0.5, 0.0, 0.375], ["N", 0.6667, 0.3333, 0.375], ["N", 0.8333, 0.6667, 0.375], ["N", 0.8333, 0.1667, 0.375], ["Ga", 0.0, 0.5, 0.3376], ["Ga", 0.1667, 0.8333, 0.3376], ["Ga", 0.0, 0.0, 0.3376], ["Ga", 0.1667, 0.3333, 0.3376], ["Ga", 0.3333, 0.6667, 0.3376], ["Ga", 0.3333, 0.1667, 0.3376], ["Ga", 0.5, 0.5, 0.3376], ["Ga", 0.6667, 0.8333, 0.3376], ["Ga", 0.5, 0.0, 0.3376], ["Ga", 0.6667, 0.3333, 0.3376], ["Ga", 0.8333, 0.6667, 0.3376], ["Ga", 0.8333, 0.1667, 0.3376], ["N", 0.1667, 0.6667, 0.3253], ["N", 0.3333, 1.0, 0.3253], ["N", 0.1667, 0.1667, 0.3253], ["N", 0.3333, 0.5, 0.3253], ["N", 0.5, 0.8333, 0.3253], ["N", 0.5, 0.3333, 0.3253], ["N", 0.6667, 0.6667, 0.3253], ["N", 0.8333, 1.0, 0.3253], ["N", 0.6667, 0.1667, 0.3253], ["N", 0.8333, 0.5, 0.3253], ["N", 0.0, 0.8333, 0.3253], ["N", 1.0, 0.3333, 0.3253], ["H", 0.3333, 1.0, 0.3059], ["H", 0.1667, 0.1667, 0.3059], ["H", 0.3333, 0.5, 0.3059], ["H", 0.5, 0.8333, 0.3059], ["H", 0.6667, 0.6667, 0.3059], ["H", 0.6667, 0.1667, 0.3059], ["H", 0.8333, 0.5, 0.3059], ["H", 0.0, 0.8333, 0.3059], ["H", 1.0, 0.3333, 0.3059], ["Ga", 0.0019, 0.5017, 0.9998], ["Ga", 0.1686, 0.8317, 0.0008], ["Ga", 0.0009, 0.9989, 0.0002], ["Ga", 0.173, 0.3368, 0.0001], ["Ga", 0.3326, 0.6609, 0.0], ["Ga", 0.3348, 0.1693, 0.0079], ["Ga", 0.5063, 0.5057, 0.0005], ["Ga", 0.6668, 0.8367, 0.9974], ["Ga", 0.5062, 0.0029, 0.0004], ["Ga", 0.6666, 0.3325, 0.998], ["Ga", 0.8413, 0.6706, 0.0001], ["Ga", 0.8373, 0.1728, 0.0009], ["N", 0.169, 0.6663, 0.0124], ["N", 0.3368, 0.0015, 0.0123], ["N", 0.1651, 0.1657, 0.0128], ["N", 0.3382, 0.5001, 0.0133], ["N", 0.4997, 0.8315, 0.0116], ["N", 0.5022, 0.3372, 0.0128], ["N", 0.6739, 0.6742, 0.0111], ["N", 0.8347, 0.0015, 0.0111], ["N", 0.6697, 0.1704, 0.0127], ["N", 0.8332, 0.4992, 0.0117], ["N", 0.0054, 0.8369, 0.0131], ["N", 0.006, 0.3366, 0.012], ["Ga", 0.167, 0.666, 0.0497], ["Ga", 0.3338, 0.998, 0.0505], ["Ga", 0.1642, 0.1665, 0.0506], ["Ga", 0.3341, 0.5003, 0.05], ["Ga", 0.5003, 0.8324, 0.0492], ["Ga", 0.503, 0.3364, 0.0505], ["Ga", 0.6683, 0.6688, 0.0491], ["Ga", 0.8327, 0.9995, 0.0491], ["Ga", 0.6672, 0.1677, 0.0497], ["Ga", 0.8334, 0.4998, 0.0491], ["Ga", 0.0005, 0.8336, 0.0499], ["Ga", 0.0008, 0.3342, 0.0495], ["N", 0.0, 0.5, 0.0618], ["N", 0.1667, 0.8333, 0.0618], ["N", 0.0, 0.0, 0.0618], ["N", 0.1667, 0.3333, 0.0618], ["N", 0.3333, 0.6667, 0.0618], ["N", 0.3333, 0.1667, 0.0618], ["N", 0.5, 0.5, 0.0618], ["N", 0.6667, 0.8333, 0.0618], ["N", 0.5, 0.0, 0.0618], ["N", 0.6667, 0.3333, 0.0618], ["N", 0.8333, 0.6667, 0.0618], ["N", 0.8333, 0.1667, 0.0618], ["Ga", 0.0, 0.5, 0.0992], ["Ga", 0.1667, 0.8333, 0.0992], ["Ga", 0.0, 0.0, 0.0992], ["Ga", 0.1667, 0.3333, 0.0992], ["Ga", 0.3333, 0.6667, 0.0992], ["Ga", 0.3333, 0.1667, 0.0992], ["Ga", 0.5, 0.5, 0.0992], ["Ga", 0.6667, 0.8333, 0.0992], ["Ga", 0.5, 0.0, 0.0992], ["Ga", 0.6667, 0.3333, 0.0992], ["Ga", 0.8333, 0.6667, 0.0992], ["Ga", 0.8333, 0.1667, 0.0992], ["N", 0.1667, 0.6667, 0.1115], ["N", 0.3333, 1.0, 0.1115], ["N", 0.1667, 0.1667, 0.1115], ["N", 0.3333, 0.5, 0.1115], ["N", 0.5, 0.8333, 0.1115], ["N", 0.5, 0.3333, 0.1115], ["N", 0.6667, 0.6667, 0.1115], ["N", 0.8333, 1.0, 0.1115], ["N", 0.6667, 0.1667, 0.1115], ["N", 0.8333, 0.5, 0.1115], ["N", 0.0, 0.8333, 0.1115], ["N", 1.0, 0.3333, 0.1115], ["Ga", 0.1667, 0.6667, 0.1489], ["Ga", 0.3333, 1.0, 0.1489], ["Ga", 0.1667, 0.1667, 0.1489], ["Ga", 0.3333, 0.5, 0.1489], ["Ga", 0.5, 0.8333, 0.1489], ["Ga", 0.5, 0.3333, 0.1489], ["Ga", 0.6667, 0.6667, 0.1489], ["Ga", 0.8333, 1.0, 0.1489], ["Ga", 0.6667, 0.1667, 0.1489], ["Ga", 0.8333, 0.5, 0.1489], ["Ga", 0.0, 0.8333, 0.1489], ["Ga", 1.0, 0.3333, 0.1489], ["N", 0.0, 0.5, 0.1611], ["N", 0.1667, 0.8333, 0.1611], ["N", 0.0, 0.0, 0.1611], ["N", 0.1667, 0.3333, 0.1611], ["N", 0.3333, 0.6667, 0.1611], ["N", 0.3333, 0.1667, 0.1611], ["N", 0.5, 0.5, 0.1611], ["N", 0.6667, 0.8333, 0.1611], ["N", 0.5, 0.0, 0.1611], ["N", 0.6667, 0.3333, 0.1611], ["N", 0.8333, 0.6667, 0.1611], ["N", 0.8333, 0.1667, 0.1611], ["Ga", 0.0, 0.5, 0.1985], ["Ga", 0.1667, 0.8333, 0.1985], ["Ga", 0.0, 0.0, 0.1985], ["Ga", 0.1667, 0.3333, 0.1985], ["Ga", 0.3333, 0.6667, 0.1985], ["Ga", 0.3333, 0.1667, 0.1985], ["Ga", 0.5, 0.5, 0.1985], ["Ga", 0.6667, 0.8333, 0.1985], ["Ga", 0.5, 0.0, 0.1985], ["Ga", 0.6667, 0.3333, 0.1985], ["Ga", 0.8333, 0.6667, 0.1985], ["Ga", 0.8333, 0.1667, 0.1985], ["N", 0.1667, 0.6667, 0.2107], ["N", 0.3333, 1.0, 0.2107], ["N", 0.1667, 0.1667, 0.2107], ["N", 0.3333, 0.5, 0.2107], ["N", 0.5, 0.8333, 0.2107], ["N", 0.5, 0.3333, 0.2107], ["N", 0.6667, 0.6667, 0.2107], ["N", 0.8333, 1.0, 0.2107], ["N", 0.6667, 0.1667, 0.2107], ["N", 0.8333, 0.5, 0.2107], ["N", 0.0, 0.8333, 0.2107], ["N", 1.0, 0.3333, 0.2107], ["H", 0.3333, 1.0, 0.2302], ["H", 0.1667, 0.1667, 0.2302], ["H", 0.3333, 0.5, 0.2302], ["H", 0.5, 0.8333, 0.2302], ["H", 0.6667, 0.6667, 0.2302], ["H", 0.6667, 0.1667, 0.2302], ["H", 0.8333, 0.5, 0.2302], ["H", 0.0, 0.8333, 0.2302], ["H", 1.0, 0.3333, 0.2302], ["O", 0.1261, 0.3005, 0.571], ["Sr", 0.8995, 0.8916, 0.7612], ["Sr", 0.3523, 0.8125, 0.94], ["O", 0.3556, 0.037, 0.6758], ["O", 0.5162, 0.0109, 0.9657], ["Sr", 0.8722, 0.4249, 0.7331], ["Nb", 0.1784, 0.9988, 0.5935], ["O", 0.0151, 0.9944, 0.9642], ["O", 0.0637, 0.0141, 0.8398], ["O", 0.882, 0.6984, 0.9658], ["Nb", 0.1029, 0.2004, 0.8501], ["Sr", 0.7819, 0.2006, 0.8854], ["Sr", 0.1944, 0.0233, 0.7113], ["O", 0.3953, 0.8078, 0.6341], ["O", 0.2972, 0.6762, 0.8082], ["Sr", 0.4359, 0.8916, 0.8293], ["Sr", 0.7561, 0.7613, 0.6017], ["O", 0.7044, 0.8693, 0.5691], ["Nb", 0.3593, 0.4851, 0.9455], ["O", 0.2915, 0.1488, 0.571], ["Sr", 0.0741, 0.6978, 0.8227], ["O", 0.4054, 0.6695, 0.6822], ["O", 0.2087, 0.3328, 0.9662], ["O", 0.1608, 0.8482, 0.573], ["O", 0.1097, 0.5161, 0.7525], ["O", 0.0422, 0.8114, 0.7862], ["O", 0.6974, 0.523, 0.6148], ["O", 0.9183, 0.7921, 0.9168], ["O", 0.1319, 0.0527, 0.6642], ["O", 0.5618, 0.7824, 0.8632], ["Sr", 0.2049, 0.0668, 0.7957], ["Sr", 0.6786, 0.5526, 0.786], ["O", 0.5219, 0.0663, 0.5714], ["O", 0.1931, 0.9875, 0.9255], ["O", 0.6903, 0.7453, 0.67], ["O", 0.3816, 0.9956, 0.7954], ["Sr", 0.7379, 0.5177, 0.9369], ["Sr", 0.979, 0.1956, 0.7197], ["O", 0.4251, 0.6137, 0.9168], ["Sr", 0.1894, 0.6651, 0.6024], ["Sr", 0.7994, 0.8772, 0.8365], ["O", 0.2771, 0.9932, 0.6211], ["O", 0.4713, 0.5944, 0.635], ["O", 0.6611, 0.8699, 0.9614], ["Nb", 0.5267, 0.7666, 0.6533], ["O", 0.5855, 0.0577, 0.919], ["Sr", 0.6341, 0.865, 0.7121], ["O", 0.7475, 0.3689, 0.8605], ["O", 0.7267, 0.4486, 0.6962], ["O", 0.7537, 0.1635, 0.7287], ["Sr", 0.5809, 0.1628, 0.6955], ["Sr", 0.1771, 0.366, 0.7742], ["O", 0.1748, 0.8326, 0.9656], ["Nb", 0.8493, 0.5223, 0.5992], ["Sr", 0.289, 0.6472, 0.8781], ["Sr", 0.6717, 0.7766, 0.9032], ["Sr", 0.8772, 0.9967, 0.6592], ["O", 0.6066, 0.9541, 0.6734], ["Nb", 0.7015, 0.0406, 0.945], ["O", 0.8319, 0.1837, 0.9654], ["Nb", 0.3268, 0.1723, 0.6556], ["O", 0.0725, 0.4151, 0.693], ["O", 0.8791, 0.6877, 0.8506], ["Sr", 0.3282, 0.4507, 0.5972], ["Sr", 0.6182, 0.0863, 0.6364], ["O", 0.7666, 0.3284, 0.6043], ["Sr", 0.5601, 0.1205, 0.7605], ["Sr", 0.2497, 0.4352, 0.6618], ["Sr", 0.3805, 0.5204, 0.8229], ["Sr", 0.5214, 0.8706, 0.5906], ["Sr", 0.2364, 0.7709, 0.769], ["O", 0.6867, 0.3829, 0.7616], ["O", 0.5734, 0.482, 0.8399], ["O", 0.8467, 0.6479, 0.5722], ["Sr", 0.5193, 0.7162, 0.7687], ["O", 0.0063, 0.9679, 0.6025], ["O", 0.22, 0.4129, 0.8603], ["O", 0.3728, 0.3147, 0.6801], ["O", 0.3077, 0.2598, 0.6251], ["Sr", 0.094, 0.1682, 0.9273], ["O", 0.1476, 0.4096, 0.922], ["Nb", 0.0351, 0.8573, 0.9456], ["O", 0.235, 0.811, 0.8574], ["O", 0.8591, 0.1941, 0.6459], ["Sr", 0.5303, 0.4055, 0.7303], ["O", 0.4303, 0.4774, 0.7791], ["O", 0.9849, 0.4997, 0.5739], ["O", 0.4275, 0.1556, 0.7298], ["O", 0.5159, 0.4681, 0.5716], ["O", 0.9144, 0.1457, 0.8547], ["O", 0.1286, 0.4588, 0.626], ["O", 0.1417, 0.6648, 0.9154], ["O", 0.6556, 0.5374, 0.8933], ["Sr", 0.4455, 0.1565, 0.9401], ["Sr", 0.5142, 0.2753, 0.5978], ["Sr", 0.9575, 0.2666, 0.6022], ["O", 0.1876, 0.2696, 0.8175], ["Sr", 0.1095, 0.9071, 0.8788], ["O", 0.9778, 0.6245, 0.6251], ["O", 0.3705, 0.3358, 0.9283], ["O", 0.8681, 0.3998, 0.915], ["O", 0.003, 0.5041, 0.9646], ["O", 0.6891, 0.681, 0.7415], ["Sr", 0.9324, 0.4191, 0.659], ["Nb", 0.722, 0.5194, 0.861], ["Nb", 0.0403, 0.49, 0.9305], ["O", 0.0959, 0.1364, 0.7575], ["O", 0.0915, 0.7637, 0.7022], ["O", 0.3456, 0.6597, 0.572], ["O", 0.7175, 0.8123, 0.7963], ["O", 0.6718, 0.8899, 0.6266], ["O", 0.8197, 0.0419, 0.9185], ["Sr", 0.6028, 0.4908, 0.6578], ["O", 0.9057, 0.9592, 0.7106], ["O", 0.181, 0.17, 0.8812], ["Sr", 0.8442, 0.7149, 0.7022], ["O", 0.6297, 0.327, 0.9646], ["Sr", 0.2262, 0.6436, 0.713], ["Sr", 0.1979, 0.8265, 0.6583], ["Sr", 0.3944, 0.3998, 0.8848], ["O", 0.4354, 0.8259, 0.7413], ["O", 0.52, 0.5337, 0.9652], ["O", 0.3203, 0.6232, 0.9653], ["O", 0.5297, 0.2436, 0.6457]]}, "structure_after_r2scan": {"lattice_angstrom": [[9.567, 5.524, 0.0], [-9.567, 5.524, 0.0], [0.0, 0.0, 52.341]], "sites_fractional": [["Ga", 0.9989, 0.5007, 0.5388], ["Ga", 0.1681, 0.8357, 0.539], ["Ga", 0.9999, 0.0007, 0.5324], ["Ga", 0.1634, 0.33, 0.5376], ["Ga", 0.3318, 0.6608, 0.5376], ["Ga", 0.3286, 0.1609, 0.5361], ["Ga", 0.4988, 0.4954, 0.5386], ["Ga", 0.6668, 0.8305, 0.5361], ["Ga", 0.4996, 0.0058, 0.5389], ["Ga", 0.666, 0.3334, 0.5294], ["Ga", 0.8293, 0.6622, 0.538], ["Ga", 0.8367, 0.1692, 0.5298], ["N", 0.1647, 0.6671, 0.5255], ["N", 0.3326, 0.9972, 0.524], ["N", 0.1654, 0.1652, 0.5231], ["N", 0.332, 0.4948, 0.5242], ["N", 0.4995, 0.8357, 0.5252], ["N", 0.4962, 0.3269, 0.5233], ["N", 0.6655, 0.6626, 0.5241], ["N", 0.8349, 0.0016, 0.5227], ["N", 0.668, 0.1663, 0.523], ["N", 0.8341, 0.5001, 0.5236], ["N", 0.9975, 0.8315, 0.5251], ["N", 0.0003, 0.3383, 0.5234], ["Ga", 0.1672, 0.6674, 0.4879], ["Ga", 0.333, 0.9989, 0.4872], ["Ga", 0.1675, 0.1678, 0.4862], ["Ga", 0.3337, 0.4999, 0.4874], ["Ga", 0.4989, 0.8333, 0.4878], ["Ga", 0.4973, 0.3331, 0.4861], ["Ga", 0.6661, 0.6651, 0.4872], ["Ga", 0.8328, 0.9984, 0.4852], ["Ga", 0.6647, 0.1646, 0.4853], ["Ga", 0.8358, 0.502, 0.4862], ["Ga", 0.0003, 0.8318, 0.4871], ["Ga", 0.0026, 0.3367, 0.4862], ["N", 0.0, 0.5, 0.4742], ["N", 0.1667, 0.8333, 0.4742], ["N", 0.0, 0.0, 0.4742], ["N", 0.1667, 0.3333, 0.4742], ["N", 0.3333, 0.6667, 0.4742], ["N", 0.3333, 0.1667, 0.4742], ["N", 0.5, 0.5, 0.4742], ["N", 0.6667, 0.8333, 0.4742], ["N", 0.5, 0.0, 0.4742], ["N", 0.6667, 0.3333, 0.4742], ["N", 0.8333, 0.6667, 0.4742], ["N", 0.8333, 0.1667, 0.4742], ["Ga", 0.0, 0.5, 0.4368], ["Ga", 0.1667, 0.8333, 0.4368], ["Ga", 0.0, 0.0, 0.4368], ["Ga", 0.1667, 0.3333, 0.4368], ["Ga", 0.3333, 0.6667, 0.4368], ["Ga", 0.3333, 0.1667, 0.4368], ["Ga", 0.5, 0.5, 0.4368], ["Ga", 0.6667, 0.8333, 0.4368], ["Ga", 0.5, 0.0, 0.4368], ["Ga", 0.6667, 0.3333, 0.4368], ["Ga", 0.8333, 0.6667, 0.4368], ["Ga", 0.8333, 0.1667, 0.4368], ["N", 0.1667, 0.6667, 0.4246], ["N", 0.3333, 1.0, 0.4246], ["N", 0.1667, 0.1667, 0.4246], ["N", 0.3333, 0.5, 0.4246], ["N", 0.5, 0.8333, 0.4246], ["N", 0.5, 0.3333, 0.4246], ["N", 0.6667, 0.6667, 0.4246], ["N", 0.8333, 1.0, 0.4246], ["N", 0.6667, 0.1667, 0.4246], ["N", 0.8333, 0.5, 0.4246], ["N", 0.0, 0.8333, 0.4246], ["N", 1.0, 0.3333, 0.4246], ["Ga", 0.1667, 0.6667, 0.3872], ["Ga", 0.3333, 1.0, 0.3872], ["Ga", 0.1667, 0.1667, 0.3872], ["Ga", 0.3333, 0.5, 0.3872], ["Ga", 0.5, 0.8333, 0.3872], ["Ga", 0.5, 0.3333, 0.3872], ["Ga", 0.6667, 0.6667, 0.3872], ["Ga", 0.8333, 1.0, 0.3872], ["Ga", 0.6667, 0.1667, 0.3872], ["Ga", 0.8333, 0.5, 0.3872], ["Ga", 0.0, 0.8333, 0.3872], ["Ga", 1.0, 0.3333, 0.3872], ["N", 0.0, 0.5, 0.375], ["N", 0.1667, 0.8333, 0.375], ["N", 0.0, 0.0, 0.375], ["N", 0.1667, 0.3333, 0.375], ["N", 0.3333, 0.6667, 0.375], ["N", 0.3333, 0.1667, 0.375], ["N", 0.5, 0.5, 0.375], ["N", 0.6667, 0.8333, 0.375], ["N", 0.5, 0.0, 0.375], ["N", 0.6667, 0.3333, 0.375], ["N", 0.8333, 0.6667, 0.375], ["N", 0.8333, 0.1667, 0.375], ["Ga", 0.0, 0.5, 0.3376], ["Ga", 0.1667, 0.8333, 0.3376], ["Ga", 0.0, 0.0, 0.3376], ["Ga", 0.1667, 0.3333, 0.3376], ["Ga", 0.3333, 0.6667, 0.3376], ["Ga", 0.3333, 0.1667, 0.3376], ["Ga", 0.5, 0.5, 0.3376], ["Ga", 0.6667, 0.8333, 0.3376], ["Ga", 0.5, 0.0, 0.3376], ["Ga", 0.6667, 0.3333, 0.3376], ["Ga", 0.8333, 0.6667, 0.3376], ["Ga", 0.8333, 0.1667, 0.3376], ["N", 0.1667, 0.6667, 0.3253], ["N", 0.3333, 1.0, 0.3253], ["N", 0.1667, 0.1667, 0.3253], ["N", 0.3333, 0.5, 0.3253], ["N", 0.5, 0.8333, 0.3253], ["N", 0.5, 0.3333, 0.3253], ["N", 0.6667, 0.6667, 0.3253], ["N", 0.8333, 1.0, 0.3253], ["N", 0.6667, 0.1667, 0.3253], ["N", 0.8333, 0.5, 0.3253], ["N", 0.0, 0.8333, 0.3253], ["N", 1.0, 0.3333, 0.3253], ["H", 0.3333, 1.0, 0.3059], ["H", 0.1667, 0.1667, 0.3059], ["H", 0.3333, 0.5, 0.3059], ["H", 0.5, 0.8333, 0.3059], ["H", 0.6667, 0.6667, 0.3059], ["H", 0.6667, 0.1667, 0.3059], ["H", 0.8333, 0.5, 0.3059], ["H", 0.0, 0.8333, 0.3059], ["H", 1.0, 0.3333, 0.3059], ["Ga", 0.9997, 0.4999, 0.9996], ["Ga", 0.1669, 0.8285, 0.0011], ["Ga", 0.9998, 0.9973, 0.0001], ["Ga", 0.171, 0.3347, 0.0], ["Ga", 0.3299, 0.658, 0.9995], ["Ga", 0.3334, 0.1683, 0.0072], ["Ga", 0.5045, 0.5041, 0.0003], ["Ga", 0.6647, 0.8339, 0.9975], ["Ga", 0.5045, 0.0008, 0.9998], ["Ga", 0.6653, 0.3314, 0.9978], ["Ga", 0.8389, 0.6688, 0.0003], ["Ga", 0.8355, 0.1706, 0.0003], ["N", 0.1671, 0.6632, 0.0126], ["N", 0.3354, 0.0002, 0.0121], ["N", 0.1638, 0.1643, 0.0129], ["N", 0.3366, 0.4983, 0.0132], ["N", 0.4976, 0.8292, 0.0115], ["N", 0.5011, 0.336, 0.0127], ["N", 0.6718, 0.6722, 0.0114], ["N", 0.8332, 0.9997, 0.0111], ["N", 0.6684, 0.1685, 0.0124], ["N", 0.8318, 0.4979, 0.0119], ["N", 0.0043, 0.8354, 0.0132], ["N", 0.0037, 0.3346, 0.0119], ["Ga", 0.1668, 0.6653, 0.0496], ["Ga", 0.3339, 0.998, 0.0502], ["Ga", 0.1641, 0.1665, 0.0504], ["Ga", 0.3338, 0.5002, 0.0498], ["Ga", 0.4997, 0.832, 0.0489], ["Ga", 0.5028, 0.3362, 0.0502], ["Ga", 0.6679, 0.6686, 0.049], ["Ga", 0.8324, 0.9994, 0.0489], ["Ga", 0.667, 0.1675, 0.0493], ["Ga", 0.8331, 0.4995, 0.049], ["Ga", 0.0003, 0.8335, 0.0499], ["Ga", 0.0004, 0.3338, 0.0493], ["N", 0.0, 0.5, 0.0618], ["N", 0.1667, 0.8333, 0.0618], ["N", 0.0, 0.0, 0.0618], ["N", 0.1667, 0.3333, 0.0618], ["N", 0.3333, 0.6667, 0.0618], ["N", 0.3333, 0.1667, 0.0618], ["N", 0.5, 0.5, 0.0618], ["N", 0.6667, 0.8333, 0.0618], ["N", 0.5, 0.0, 0.0618], ["N", 0.6667, 0.3333, 0.0618], ["N", 0.8333, 0.6667, 0.0618], ["N", 0.8333, 0.1667, 0.0618], ["Ga", 0.0, 0.5, 0.0992], ["Ga", 0.1667, 0.8333, 0.0992], ["Ga", 0.0, 0.0, 0.0992], ["Ga", 0.1667, 0.3333, 0.0992], ["Ga", 0.3333, 0.6667, 0.0992], ["Ga", 0.3333, 0.1667, 0.0992], ["Ga", 0.5, 0.5, 0.0992], ["Ga", 0.6667, 0.8333, 0.0992], ["Ga", 0.5, 0.0, 0.0992], ["Ga", 0.6667, 0.3333, 0.0992], ["Ga", 0.8333, 0.6667, 0.0992], ["Ga", 0.8333, 0.1667, 0.0992], ["N", 0.1667, 0.6667, 0.1115], ["N", 0.3333, 1.0, 0.1115], ["N", 0.1667, 0.1667, 0.1115], ["N", 0.3333, 0.5, 0.1115], ["N", 0.5, 0.8333, 0.1115], ["N", 0.5, 0.3333, 0.1115], ["N", 0.6667, 0.6667, 0.1115], ["N", 0.8333, 1.0, 0.1115], ["N", 0.6667, 0.1667, 0.1115], ["N", 0.8333, 0.5, 0.1115], ["N", 0.0, 0.8333, 0.1115], ["N", 1.0, 0.3333, 0.1115], ["Ga", 0.1667, 0.6667, 0.1489], ["Ga", 0.3333, 1.0, 0.1489], ["Ga", 0.1667, 0.1667, 0.1489], ["Ga", 0.3333, 0.5, 0.1489], ["Ga", 0.5, 0.8333, 0.1489], ["Ga", 0.5, 0.3333, 0.1489], ["Ga", 0.6667, 0.6667, 0.1489], ["Ga", 0.8333, 1.0, 0.1489], ["Ga", 0.6667, 0.1667, 0.1489], ["Ga", 0.8333, 0.5, 0.1489], ["Ga", 0.0, 0.8333, 0.1489], ["Ga", 1.0, 0.3333, 0.1489], ["N", 0.0, 0.5, 0.1611], ["N", 0.1667, 0.8333, 0.1611], ["N", 0.0, 0.0, 0.1611], ["N", 0.1667, 0.3333, 0.1611], ["N", 0.3333, 0.6667, 0.1611], ["N", 0.3333, 0.1667, 0.1611], ["N", 0.5, 0.5, 0.1611], ["N", 0.6667, 0.8333, 0.1611], ["N", 0.5, 0.0, 0.1611], ["N", 0.6667, 0.3333, 0.1611], ["N", 0.8333, 0.6667, 0.1611], ["N", 0.8333, 0.1667, 0.1611], ["Ga", 0.0, 0.5, 0.1985], ["Ga", 0.1667, 0.8333, 0.1985], ["Ga", 0.0, 0.0, 0.1985], ["Ga", 0.1667, 0.3333, 0.1985], ["Ga", 0.3333, 0.6667, 0.1985], ["Ga", 0.3333, 0.1667, 0.1985], ["Ga", 0.5, 0.5, 0.1985], ["Ga", 0.6667, 0.8333, 0.1985], ["Ga", 0.5, 0.0, 0.1985], ["Ga", 0.6667, 0.3333, 0.1985], ["Ga", 0.8333, 0.6667, 0.1985], ["Ga", 0.8333, 0.1667, 0.1985], ["N", 0.1667, 0.6667, 0.2107], ["N", 0.3333, 1.0, 0.2107], ["N", 0.1667, 0.1667, 0.2107], ["N", 0.3333, 0.5, 0.2107], ["N", 0.5, 0.8333, 0.2107], ["N", 0.5, 0.3333, 0.2107], ["N", 0.6667, 0.6667, 0.2107], ["N", 0.8333, 1.0, 0.2107], ["N", 0.6667, 0.1667, 0.2107], ["N", 0.8333, 0.5, 0.2107], ["N", 0.0, 0.8333, 0.2107], ["N", 1.0, 0.3333, 0.2107], ["H", 0.3333, 1.0, 0.2302], ["H", 0.1667, 0.1667, 0.2302], ["H", 0.3333, 0.5, 0.2302], ["H", 0.5, 0.8333, 0.2302], ["H", 0.6667, 0.6667, 0.2302], ["H", 0.6667, 0.1667, 0.2302], ["H", 0.8333, 0.5, 0.2302], ["H", 0.0, 0.8333, 0.2302], ["H", 1.0, 0.3333, 0.2302], ["O", 0.115, 0.2896, 0.57], ["Sr", 0.8691, 0.8863, 0.7622], ["Sr", 0.3487, 0.8048, 0.9386], ["O", 0.3061, 0.0111, 0.6764], ["O", 0.5124, 0.0047, 0.9652], ["Sr", 0.8297, 0.3915, 0.7325], ["Nb", 0.1766, 0.0113, 0.5961], ["O", 0.0169, 0.9917, 0.9646], ["O", 0.0478, 0.9734, 0.8431], ["O", 0.8761, 0.6963, 0.9662], ["Nb", 0.0927, 0.1668, 0.8504], ["Sr", 0.781, 0.1854, 0.8847], ["Sr", 0.1457, 0.9896, 0.7107], ["O", 0.3893, 0.7969, 0.6307], ["O", 0.2988, 0.6429, 0.8047], ["Sr", 0.4229, 0.8557, 0.8276], ["Sr", 0.7681, 0.7617, 0.6021], ["O", 0.7066, 0.8578, 0.5691], ["Nb", 0.3545, 0.4773, 0.9453], ["O", 0.3025, 0.1422, 0.5702], ["Sr", 0.0721, 0.7706, 0.823], ["O", 0.3436, 0.6601, 0.6781], ["O", 0.2021, 0.3264, 0.9663], ["O", 0.169, 0.8569, 0.5739], ["O", 0.0657, 0.489, 0.753], ["O", 0.0309, 0.8255, 0.781], ["O", 0.6901, 0.5125, 0.6149], ["O", 0.929, 0.7833, 0.9174], ["O", 0.1039, 0.0826, 0.6642], ["O", 0.5437, 0.7516, 0.8633], ["Sr", 0.2163, 0.0837, 0.7852], ["Sr", 0.6722, 0.5382, 0.7843], ["O", 0.5302, 0.0555, 0.5722], ["O", 0.1995, 0.9829, 0.9277], ["O", 0.6429, 0.7185, 0.6745], ["O", 0.3424, 0.9552, 0.7966], ["Sr", 0.7467, 0.5151, 0.9361], ["Sr", 0.9499, 0.1785, 0.7208], ["O", 0.4163, 0.6059, 0.9171], ["Sr", 0.1805, 0.665, 0.6017], ["Sr", 0.7762, 0.8515, 0.8371], ["O", 0.2109, 0.9393, 0.6258], ["O", 0.4408, 0.5616, 0.6378], ["O", 0.6572, 0.8617, 0.9619], ["Nb", 0.4996, 0.7395, 0.6536], ["O", 0.584, 0.0452, 0.9184], ["Sr", 0.6047, 0.8632, 0.7132], ["O", 0.7395, 0.3483, 0.8618], ["O", 0.6889, 0.4183, 0.6972], ["O", 0.708, 0.1277, 0.7269], ["Sr", 0.5369, 0.1439, 0.6954], ["Sr", 0.1404, 0.3576, 0.7775], ["O", 0.1695, 0.8171, 0.9662], ["Nb", 0.8421, 0.5105, 0.5991], ["Sr", 0.2681, 0.6196, 0.8764], ["Sr", 0.6579, 0.7598, 0.9021], ["Sr", 0.8426, 0.9816, 0.6627], ["O", 0.5729, 0.936, 0.6731], ["Nb", 0.6994, 0.0304, 0.9447], ["O", 0.8299, 0.1767, 0.9648], ["Nb", 0.2904, 0.1381, 0.6538], ["O", 0.0382, 0.3898, 0.6936], ["O", 0.835, 0.6514, 0.8435], ["Sr", 0.3117, 0.4368, 0.5976], ["Sr", 0.599, 0.0643, 0.6352], ["O", 0.7594, 0.3172, 0.6034], ["Sr", 0.521, 0.0821, 0.7602], ["Sr", 0.216, 0.4058, 0.6634], ["Sr", 0.3676, 0.4816, 0.8222], ["Sr", 0.5194, 0.8514, 0.5902], ["Sr", 0.2039, 0.7398, 0.7702], ["O", 0.6472, 0.347, 0.7616], ["O", 0.5336, 0.4255, 0.8443], ["O", 0.838, 0.6361, 0.572], ["Sr", 0.4863, 0.6826, 0.7695], ["O", 0.9987, 0.9755, 0.5939], ["O", 0.2034, 0.3808, 0.8596], ["O", 0.3584, 0.2969, 0.6755], ["O", 0.2699, 0.1939, 0.6174], ["Sr", 0.0911, 0.1583, 0.9271], ["O", 0.145, 0.3991, 0.9219], ["Nb", 0.0365, 0.8514, 0.9469], ["O", 0.232, 0.7955, 0.8579], ["O", 0.8385, 0.1754, 0.6448], ["Sr", 0.4863, 0.3745, 0.7342], ["O", 0.4031, 0.4367, 0.7779], ["O", 0.9779, 0.4919, 0.5733], ["O", 0.3728, 0.1223, 0.7333], ["O", 0.5037, 0.4612, 0.5716], ["O", 0.9051, 0.1168, 0.8549], ["O", 0.116, 0.4422, 0.6256], ["O", 0.1332, 0.6514, 0.9155], ["O", 0.6547, 0.5291, 0.8934], ["Sr", 0.4522, 0.1562, 0.9385], ["Sr", 0.5133, 0.2706, 0.5966], ["Sr", 0.9458, 0.2475, 0.6022], ["O", 0.168, 0.2293, 0.8175], ["Sr", 0.1241, 0.9, 0.8827], ["O", 0.9671, 0.605, 0.6253], ["O", 0.3661, 0.329, 0.9289], ["O", 0.8677, 0.3854, 0.9152], ["O", 0.9901, 0.496, 0.9647], ["O", 0.6682, 0.652, 0.7443], ["Sr", 0.911, 0.4003, 0.6579], ["Nb", 0.7018, 0.4903, 0.8606], ["Nb", 0.0371, 0.4782, 0.9312], ["O", 0.0613, 0.1363, 0.7576], ["O", 0.0575, 0.7364, 0.7013], ["O", 0.3344, 0.6461, 0.5718], ["O", 0.6855, 0.7875, 0.7974], ["O", 0.6572, 0.8597, 0.6283], ["O", 0.8168, 0.0282, 0.9189], ["Sr", 0.5831, 0.4665, 0.6581], ["O", 0.8758, 0.9375, 0.7119], ["O", 0.1791, 0.1497, 0.8822], ["Sr", 0.8051, 0.6854, 0.705], ["O", 0.6283, 0.3255, 0.9644], ["Sr", 0.1847, 0.6148, 0.7144], ["Sr", 0.2037, 0.7836, 0.6607], ["Sr", 0.3837, 0.3846, 0.8846], ["O", 0.4027, 0.7986, 0.7423], ["O", 0.5153, 0.5298, 0.9653], ["O", 0.3104, 0.6156, 0.9651], ["O", 0.497, 0.2128, 0.6439]]}, "definitions": "The barrier for holes is the channel's valence edge less the insulator's, and that for electrons is the insulator's conduction edge less the channel's. By our own rule, the glass's valence edge passes over one filled level for every 20 anions, which in oxides usually puts it 0.2 to 0.7 eV under the highest, and with nitrogen can put it further. Its conduction edge passes over up to as many empty levels that are spread over fewer than ten atoms.", "run_times": ["r²SCAN and HSE06 on the channel's crystal (4 atoms): 11 s on 16 vCPUs (Intel Xeon).", "melt, quench and vibrations of the glass with PET-MAD, 6 runs (92 atoms): 644 to 1,434 s each on 4 vCPUs (AMD EPYC, Intel Xeon).", "r²SCAN relaxation of the glass in the DFT code, 6 runs (92 atoms): 172 to 766 s each on 16 vCPUs (AMD EPYC, Intel Xeon).", "levels of the glass in the DFT code, once with HSE06 and twice with dielectric-dependent PBE0, 6 runs (92 atoms): 350 to 508 s each on 16 vCPUs (AMD EPYC, Intel Xeon).", "melt and quench of the insulator on the channel with PET-MAD, 10 runs (292 atoms): 1,254 to 6,199 s each on 16 vCPUs (AMD EPYC).", "r²SCAN relaxation of the stack in the DFT code, 10 runs (382 atoms): 748 to 1,547 s each on 16 vCPUs (Intel Xeon)."]}